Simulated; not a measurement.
{"formula": "RhIrZnGa", "space_group": "F-43m", "property": "relaxed structure and formation energy", "method": {"name": "r²SCAN", "program": "our DFT code", "known_error": "On alloys and other crystals with few anions or none in our tests, it missed measured formation enthalpies by 0.05 eV per atom and volumes by 1.5% on average. Its competing phases and elements may have used any of our builds. Put on one zero, their energies agreed within 0.13 meV per atom in nine of ten, but about one magnetic run in fifty ended in another state."}, "notes": ["A learned potential took the relaxation's first steps, and DFT finished it. No distortion of lower symmetry was looked for, except any that an order of spins or orbitals brings, so the crystal may be unstable against one.", "The values with spin–orbit coupling rest on a further run, with no atom moved. All the others leave it out. In our tests on six compounds, our DFT code and VASP differed by 0.01 eV per atom on average in the coupling's effect on the formation energy.", "The hull is built from a list of measured and predicted phases of these elements, in the same method. Most of those were relaxed by a learned potential and then loosely by DFT, which in a few left the potential's cell as it was.", "In our tests the cohesive energies of 22 transition metals missed by 0.4 eV per atom on average, and a compound carries its elements' errors in proportion.", "The states at the Fermi level are averaged over about 0.1 eV.", "The formation energy is relative to fcc Rh, fcc Ir, hcp Zn and α-Ga.", "Our list of phases has no other structure of this formula, so none was compared."], "values": {"formation_energy_eV_per_atom": -0.546, "energy_above_hull_meV_per_atom": 0, "cohesive_energy_eV_per_atom": 4.76, "band_gap_eV": 0.0, "states_at_fermi_level_per_eV_per_atom": 0.24, "unenhanced_sommerfeld_coefficient_mJ_per_K2_per_mol_of_atoms": 0.56, "density_g_per_cm3": 13.25, "volume_Å3_per_atom": 13.48, "magnetic_order": "none", "formation_energy_with_spin_orbit_eV_per_atom": -0.532, "band_gap_with_spin_orbit_eV": 0.0, "states_at_fermi_level_with_spin_orbit_per_eV_per_atom": 0.25, "dimensions_of_bonding": 3, "is_polar": false, "nearest_neighbours_Å": {"Ir–Zn": 2.6, "Rh–Ga": 2.6, "Rh–Zn": 2.6}, "neighbours": {"Rh": "4 Zn at 2.60 Å, 4 Ga at 2.60 Å and 6 Ir at 3.00 Å", "Ir": "4 Zn at 2.60 Å, 4 Ga at 2.60 Å and 6 Rh at 3.00 Å", "Zn": "4 Ir at 2.60 Å, 4 Rh at 2.60 Å and 6 Ga at 3.00 Å", "Ga": "4 Rh at 2.60 Å, 4 Ir at 2.60 Å and 6 Zn at 3.00 Å"}, "lowest_mixture_of_other_formulas": [{"formula": "Ir2ZnGa", "space_group": "Fm-3m", "share_of_atoms": 0.5, "formation_energy_eV_per_atom": -0.406, "structure_is_from": "the Materials Project"}, {"formula": "Rh2ZnGa", "space_group": "Fm-3m", "share_of_atoms": 0.5, "formation_energy_eV_per_atom": -0.676, "structure_is_from": "the Materials Project"}], "energy_above_that_mixture_meV_per_atom": -5}, "structure": {"cell": {"a": 5.997}, "sites": [["Rh", "4a", 0, 0, 0], ["Ir", "4b", 0.5, 0.5, 0.5], ["Zn", "4c", 0.25, 0.25, 0.25], ["Ga", "4d", 0.75, 0.75, 0.75]], "relaxed_in": "r²SCAN", "before_relaxation": {"source": "a calculated one from the Open Quantum Materials Database", "space_group": "F-43m", "cell": {"a": 6.062}, "sites": [["Rh", "4a", 0, 0, 0], ["Ir", "4b", 0.5, 0.5, 0.5], ["Zn", "4c", 0.25, 0.25, 0.25], ["Ga", "4d", 0.75, 0.75, 0.75]]}}, "notes_on_the_results": {"notes": ["The relaxed crystal is itself among the listed phases, one from Alexandria.", "No lower state came from starting with parallel spins."]}, "run_times": {"relaxation_and_ground_state": ["The learned potential PET-MAD, first guess at the structure, which DFT may not use (4 atoms): 13 s on 4 vCPUs (AMD EPYC).", "Our DFT code, r²SCAN single point, 4 runs (4 atoms): from 4 s (9×9×9 k-mesh, light settings) to 6 s (9×9×9 k-mesh, spin-polarised, light settings) on 4 vCPUs, summing to 20 s.", "Our DFT code, r²SCAN relaxation, 2 runs (4 atoms, 4 steps): 8 s (9×9×9 k-mesh) and 12 s (16×16×16 k-mesh) on 4 vCPUs (AMD EPYC).", "Our DFT code, r²SCAN single point with band energies (4 atoms, 9×9×9 k-mesh, bands at 145 k-points): 7 s on 4 vCPUs (AMD EPYC).", "Our DFT code, r²SCAN single point with density of states (4 atoms, 14×14×14 k-mesh): 11 s on 4 vCPUs (AMD EPYC).", "Our DFT code, r²SCAN+SOC single point with density of states (4 atoms, 14×14×14 k-mesh): 8 s on 16 vCPUs (AMD EPYC).", "Together these used 6.9 vCPU-minutes."]}}